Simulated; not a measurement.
{"formula": "TiTaB4", "space_group": "I-4m2", "property": "orbital make-up of the electronic states", "method": {"name": "r²SCAN, with Löwdin's projections of the states", "program": "our DFT code", "known_error": "In our tests on 61 crystals, our DFT code and VASP agreed within 0.05 eV on a centre and 1 point on a share nine times in ten, but another choice of orbitals often changes a share by 10 to 60% of itself, and typically moves a centre by 0.1 eV, or by 0.3 for an early metal's d and 0.7 for a metal's p."}, "notes": ["Our DFT code projects the states on free atoms' orbitals, made orthogonal by Löwdin's method, and our own script averages over energy, so counts and shares are approximate.", "A shell's centre is the mean energy of the middle 80% of its filled states, over all its element's atoms, and its marks are the means around their 10% and 90% points. Its count includes its share of the bonds, so a formally empty shell has one too.", "Energies are from the Fermi level, and states are counted down to −17 eV. A shell may have gaps between its marks, so its centre is a mean and needn't be a level. Weight in a distant band can pull a mark far out, and the centre too.", "Densities of states are of both spins, and are converged to about 5%, except beside narrow peaks and in dips. Those at the Fermi level are averaged over about 0.1 eV, so beside a steep edge they take in its tail.", "The rest of the states lies in shells that aren't named, such as most elements' outer s, or in no orbital, as between the atoms. Most metals' empty p shells aren't projected on, so their neighbours' counts and shares take in part of that weight.", "These states are calculated without spin–orbit coupling, which would split Ta 5d."], "structure": {"cell": {"a": 3.148, "c": 10.633}, "sites": [["Ti", "2a", 0, 0, 0], ["Ta", "2c", 0, 0.5, 0.25], ["B", "4e", 0, 0, 0.4184], ["B", "4f", 0, 0.5, 0.6652]], "relaxed_in": "r²SCAN", "starting_structure": "a calculated one from the Alexandria database"}, "values": {"filled_shells": {"Ti 3d": {"electrons_per_atom": 2.9, "centre_eV": -3.76, "lower_mark_eV": -8.7, "upper_mark_eV": -0.7}, "Ta 5d": {"electrons_per_atom": 3.9, "centre_eV": -5.07, "lower_mark_eV": -10.6, "upper_mark_eV": -1.6}, "B 2p": {"electrons_per_atom": 2.5, "centre_eV": -6.14, "lower_mark_eV": -10.9, "upper_mark_eV": -3.2}}, "states_at_the_fermi_level_per_eV_per_atom": 0.21, "mean_states_per_eV_per_atom_in_ranges_from_the_fermi_level": {"−1.5 to 0 eV": 0.12, "−0.3 to 0 eV": 0.21, "0 to 0.3 eV": 0.25, "0 to 1.5 eV": 0.37}, "shares_at_the_fermi_level_percent": {"Ti 3d": 46, "Ta 5d": 30, "B 2p": 21, "the rest": 3}, "states_at_the_fermi_level_per_eV_per_atom_of_its_element": {"Ti 3d": 0.59, "Ta 5d": 0.38, "B 2p": 0.069}}, "ground_state": {"method": "r²SCAN", "program": "our DFT code", "energy_above_hull_meV_per_atom": 23, "magnetic_order": "none"}, "notes_on_the_results": {"notes": ["Within 1.5 eV of the Fermi level the density of states, per eV and atom and averaged over about 0.1 eV, is highest (0.50) at the upper end of that range. Within 1.5 eV of the Fermi level it is lowest (0.018) at −1.15 eV.", "The remaining notes are on the crystal's structure and ground state.", "Another structure of this formula, one from Alexandria in space group Immm, lies 19 meV per atom below the crystal."]}, "run_times": {"this_property": ["Our DFT code, r²SCAN single point with density of states (6 atoms, 12×12×12 k-mesh, 22×22×22 k-mesh for the density of states): 12 s on 16 vCPUs (AMD EPYC)."]}}